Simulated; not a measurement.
{"formula": "EuAg2SiSe4", "space_group": "I222", "property": "magnetic ordering temperature, exchange couplings and magnons", "method": {"name": "r²SCAN+U (U = 5.4 eV on Eu) linear response, with a classical Monte Carlo", "program": "The DFT code and UppASD 6.0.2", "known_error": "It gave 0.5 to 2.9 times the measured one, and came within a quarter for none."}, "notes": ["These values belong to the calculated collinear order, which may well not be the real one, and another order would have others.", "The spins are turned slightly, with all the electrons free to relax, and the energy is mapped on E = −Σ J e·e over pairs of unit vectors, so a positive J favours parallel spins.", "The magnons are from linear spin-wave theory without anisotropy.", "The Curie–Weiss temperature is much rougher than an ordering temperature, and can have the wrong sign where couplings compete.", "A coupling's neighbours are the number of such pairs that an atom of its first site has, on average.", "With the same couplings, quantum spins S would have mean-field and Curie–Weiss temperatures (S + 1)/S times as large as these classical ones.", "The model leaves out the spins' dipolar energy, which matters where they order at a few kelvin.", "With a U the couplings and magnons may still be too strong. Classical spins order too low, which can hide that in the temperature.", "The remaining notes are on the crystal's structure and ground state.", "r²SCAN can make the volume of a compound of divalent Eu 5% too small.", "r²SCAN puts europium's filled 4f states too high, so the real gap may be much wider than r²SCAN's.", "r²SCAN+rVV10 can choose the wrong magnetic order, or give one to a crystal that really has none."], "caution": "Some of these results are doubtful; see the notes after them.", "structure": {"cell": {"a": 7.055, "b": 7.094, "c": 7.706}, "sites": [["Ag", "4i", 0, 0, 0.1919], ["Eu", "2b", 0.5, 0, 0], ["Si", "2d", 0, 0.5, 0], ["Se", "8k", 0.1914, 0.3133, 0.1647]], "relaxed_in": "r²SCAN+rVV10", "starting_structure": "a calculated one, made by putting other elements into a structure from the Materials Project or the Crystallography Open Database and relaxing it with the learned potential PET-OMat"}, "values": {"neel_temperature_K": 5.3, "mean_field_temperature_K": 7.0, "curie_weiss_temperature_K": -7.4, "model_keeps_the_order": true, "magnon_bandwidth_meV": 0.54, "fastest_magnon_speed_km_per_s": 0.31, "mean_spins_with_what_they_induce_μB": {"Eu": 7.01}, "chief_couplings": [{"pair": "Eu–Eu", "distance_Å": 6.31, "neighbours": 8, "spins": "opposed", "J_meV": -0.23}, {"pair": "Eu–Eu", "distance_Å": 10.01, "neighbours": 4, "spins": "parallel", "J_meV": -0.02}]}, "ground_state": {"method": "r²SCAN+rVV10", "program": "dft", "energy_above_hull_meV_per_atom": 36, "magnetic_order": "antiferromagnetic", "kind_of_order_is_decided_in_this_method": false}, "notes_on_the_results": {"notes": ["Europium's couplings are weak, so they can be sensitive to the PAW data, to the U, and to the orbitals on which that acts, which here are orthogonalised pseudo-atomic ones.", "In this calculation it is an insulator, with a gap of 0.45 eV. That is judged on a k-mesh, between whose points so narrow a gap may close.", "All of one atom's couplings add up to: Eu +1.81 meV. In such a sum each counts as positive where it favours this order. The model fades them out between 7 and 14 Å, and each sum is of the faded ones, though the chief couplings are given whole. In the model, parallel spins lie 1.9 meV per spin above this order, with the structure held.", "In the model this order is stable against every small turn, so no spiral, canting or other order lies lower.", "The response is on a k-mesh of 125 points, with a smearing of 0.05 eV.", "The remaining notes are on the crystal's structure and ground state.", "The magnetic order is undecided, since the lowest states are too close to rank with confidence."]}, "run_times": {"this_property": ["r²SCAN+U single point (16 atoms, 36 k-points, spin-polarised, light settings): 42 s on 4 vCPUs (Intel Xeon).", "r²SCAN+U single point with exchange couplings (16 atoms, 5×5×5 k-mesh, spin-polarised): 6.1 min on 16 vCPUs (Intel Xeon).", "UppASD, classical Heisenberg Monte Carlo temperature scan with the model's ground state and spin waves (2 spins and 58 couplings per cell, supercells of some thousands of spins): 87 s on 2 vCPUs (AMD EPYC).", "Together these used 1.7 vCPU-hours."]}}